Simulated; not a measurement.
{"formula": "La6NiAg2", "space_group": "P2_1/c", "property": "electric field gradients and quadrupole couplings", "method": {"name": "r²SCAN", "program": "our DFT code", "known_error": "In our tests on 74 crystals, none a known magnet or with a U, 83 quadrupole couplings lay typically 10% from the measured ones, but small ones can be far off, and in four salts with nearly degenerate d orbitals Fe's Mössbauer splittings were mostly 1.6 to 3 times too large."}, "notes": ["The gradients are for atoms at rest. Vzz is the tensor's principal value of largest size. A coupling is the size of eQVzz/h, for the isotope's tabulated quadrupole moment Q (Stone, IAEA, INDC(NDS)-0833, 2021). A site's number counts its element's sites in the structure's order.", "The gradient at Ni is less sure than the known error says. In our repeats of gradients over 0.3 × 10²¹ V/m² that passed our other checks, our DFT code's and VASP's sizes differed by over a quarter at 17 of 48 sites of Ni and 12 of 44 of Ir, against 4% of all others.", "The gradients are those of the magnetic state, whose order, uneven filling of the orbitals or slight distortion can give a site a gradient or an asymmetry that the structure's symmetry forbids. Where it makes a site's atoms differ, the largest is given. An NQR line leaves out the hyperfine field of that order, which would split it."], "caution": "Some of these results are doubtful; see the notes after them.", "values": {"sites": {"La1": {"Vzz_1e21_V_per_m2": -4.59, "asymmetry": 0.51, "Vzz_axis": "towards a neighbouring Ag", "isotope": "139La", "quadrupole_coupling_size_MHz": 22.9, "highest_NQR_line_MHz": 4.77}, "La2": {"Vzz_1e21_V_per_m2": 6.77, "asymmetry": 0.78, "Vzz_axis": "at 61° to its shortest bond (to Ni)", "isotope": "139La", "quadrupole_coupling_size_MHz": 33.7, "highest_NQR_line_MHz": 6.76}, "La3": {"Vzz_1e21_V_per_m2": -5.75, "asymmetry": 0.94, "Vzz_axis": "at 76° to its shortest bond (to Ni)", "isotope": "139La", "quadrupole_coupling_size_MHz": 28.7, "highest_NQR_line_MHz": 5.56}, "Ni": {"Vzz_1e21_V_per_m2": 4.83, "asymmetry": 0.1, "isotope": "61Ni", "quadrupole_coupling_size_MHz": 18.9, "highest_NQR_line_MHz": 9.47}, "Ag": {"Vzz_1e21_V_per_m2": 7.63, "asymmetry": 0.57}}}, "structure": {"cell": {"a": 6.921, "b": 7.677, "c": 12.415, "beta": 119.63}, "sites": [["La", "4e", 0.1213, 0.0221, 0.2549], ["La", "4e", 0.2249, 0.6744, 0.0521], ["La", "4e", 0.3686, 0.1894, 0.055], ["Ni", "2a", 0, 0, 0], ["Ag", "4e", 0.3288, 0.1054, 0.7656]], "relaxed_in": "r²SCAN", "starting_structure": "a calculated one from the Alexandria database"}, "ground_state": {"method": "r²SCAN", "program": "our DFT code", "energy_above_hull_meV_per_atom": 56, "magnetic_order": "ferromagnetic", "kind_of_order_is_decided_in_this_method": false}, "notes_on_the_results": {"notes": ["At Ni and Ag, a coarser mesh of k-points may change the gradient by up to a quarter, or by 0.04 × 10²¹ V/m² where it is small.", "Where the asymmetry is near 1, Vzz's sign and axis say little.", "The remaining notes are on the crystal's structure and ground state.", "The magnetic order is undecided, since the lowest states are too close to rank with confidence. DFT often gives a metal weak moments that the real one lacks, so this one's may not be real."]}, "run_times": {"this_property": ["Our DFT code, r²SCAN single point with electric field gradients, 2 runs (18 atoms, spin-polarised): 3.1 min (168 k-points) and 8.8 min (336 k-points) on 16 vCPUs (Intel Xeon)."]}}